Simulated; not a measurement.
{"formula": "La2IrPd3Ga4", "space_group": "P-4m2", "property": "Mössbauer parameters", "of": {"nucleus": "193Ir"}, "method": {"name": "r²SCAN", "program": "dft", "known_error": "These runs use's own PAW data, which differ from the ground state's."}, "notes": ["Spin–orbit coupling is left out, which can move the gradients at and beside Ir. In our tests it moved some heavy elements' by next to nothing, and Bi's in Bi₂Se₃ by over half."], "values": {"sites": {"Ir": {"isomer_shift_mm_per_s": 0.23, "quadrupole_splitting_mm_per_s": 0.8, "Vzz_1e21_V_per_m2": 5.17, "asymmetry": 0, "Vzz_axis": "along c"}}}, "structure": {"cell": {"a": 4.344, "c": 10.249}, "sites": [["La", "2g", 0, 0.5, 0.2472], ["Ir", "1a", 0, 0, 0], ["Pd", "1b", 0.5, 0.5, 0], ["Pd", "2g", 0, 0.5, 0.63], ["Ga", "1c", 0.5, 0.5, 0.5], ["Ga", "1d", 0, 0, 0.5], ["Ga", "2g", 0, 0.5, 0.8758]], "relaxed_in": "r²SCAN", "starting_structure": "a calculated one from the Alexandria database"}, "ground_state": {"method": "r²SCAN", "program": "dft", "energy_above_hull_meV_per_atom": 3, "magnetic_order": "none"}, "notes_on_the_results": {"notes": ["The parameters are for atoms at rest. Velocities are for the γ ray of 73 keV. The splitting has the sign of eQVzz, for the ground level's tabulated quadrupole moment Q of +751 mb (Stone, IAEA, INDC(NDS)-0833, 2021).", "By Löwdin's projections in the DFT code, Ir's d orbitals hold 8.10 electrons, and dxy + dx²−y² − (dxz + dyz)/2 − dz² is −0.14, with z along the axis of Vzz. These counts move charge from anions to cations, so they compare only between sites with like neighbours, and to about 0.03 electron. A positive imbalance makes Vzz more positive, but uneven p orbitals, which aren't counted, often outweigh it.", "The isomer shift is against Ir metal, from the density at the nucleus by a straight line that is fitted to the measured shifts of 7 sites. So few sites make the known error itself unsure, and five of them are complex ions, which we calculated in salts of our own choice."]}, "run_times": {"this_property": ["r²SCAN single point with electric field gradients (10 atoms, 2,048 k-points): 2.1 min on 4 vCPUs (Intel Xeon).", "r²SCAN single point with electric field gradients on a coarser k-mesh as a check (10 atoms, 968 k-points): 59 s on 4 vCPUs (Intel Xeon).", "r²SCAN single point (10 atoms, 486 k-points): 44 s on 4 vCPUs (AMD EPYC).", "Together these used 15 vCPU-minutes."]}}